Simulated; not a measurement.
{"material": "amorphous SiO₂/largely crystalline HfO₂ with an oxide layer of 50% Ga and 50% Zr", "family": "dipole layers between amorphous silica and largely crystalline hafnia", "design": {"dopant": "Zr", "codopant": "Ga", "share": 50}, "added_cations_1e14_per_cm2": {"Ga": 3.63, "Zr": 3.63}, "method": "Learned potentials made this structure. NEP89 quenched the two films, and PET-MAD relaxed them, and then, with every mass set to 25 u, melted the middle of the stack at 5000 K, held it at 3200 K for 4.5 ps, cooled it to 1400 K in 9 ps and then to 100 K, and relaxed it. r²SCAN at 500 eV (PAW, Γ point, dipole correction) then relaxed it for up to 12 steps, towards 0.12 eV/Å. Atoms tagged 0 stayed where the potentials put them, and those tagged 2 moved as one body. The undoped stacks' and crystalline oxides' values were calculated beforehand in the DFT code, with the same PAW files. A threshold shift is the vacuum step of a blank, which is the same stack with a layer of HfO₂, less this stack's.", "check_against_measurements": "This method missed its check: for six elements, differences between mean shifts were 0.32 V off, where 0.25 was allowed and predicting no change gives 0.44. That supports a large change's direction, and not its size. The other quantities are unchecked. No measured shift was compared for Ga. No measured shift was compared for Zr.", "limits": "There is no silicon channel, gate metal or fixed charge, and the layer was put at the interface by hand. The potentials have no explicit long-range electrostatics. PET-MAD's energies favour large dipoles more than r²SCAN's do, so it probably exaggerates differences between layers. The slab's free faces can set its gap. The melt's height is fixed by an assumed volume for each oxide, which the added thickness mostly repeats.", "note": "This is one small glass. Its step scatters from glass to glass by 0.6 to 1.2 V, depending on the layer, so only the mean of many is a prediction. A state's shares are as the DFT code divides it among the atoms, and another division would give other shares.", "zero_of_the_shifts": "The blank only adds HfO₂ to HfO₂, which should shift nothing, yet its vacuum step lies 0.26 ± 0.05 V from that of the stack with no layer, for an unknown cause. So the zero of these shifts is unsure by about that much, and those from the blank were mostly more negative than the measured ones.", "threshold_shift_of_all_cells_V": {"mean": 0.006, "standard_error": 0.062, "cells": 125, "mean_from_the_stack_with_no_layer": 0.278}, "r2SCAN": {"vacuum_step_hafnia_less_silica_eV": -0.737, "slab_gap_eV": 4.106, "highest_filled_state_shares": {"Si": 0.0, "O": 0.95, "Hf": 0.05, "Zr": 0.0, "Ga": 0.0}, "lowest_empty_state_shares": {"Si": 0.03, "O": 0.44, "Hf": 0.03, "Zr": 0.47, "Ga": 0.03}, "threshold_shift_V": -0.89, "largest_force_left_eV_per_angstrom": 0.116, "dopants": {"Ga": {"effective_coordination_number": 4.13, "oxygen_bond_angstrom": 1.873, "share_of_its_oxygens_on_Si": 0.29, "share_of_its_oxygens_on_Hf": 0.71}, "Zr": {"effective_coordination_number": 4.86, "oxygen_bond_angstrom": 2.036, "share_of_its_oxygens_on_Si": 0.17, "share_of_its_oxygens_on_Hf": 0.72}}, "Si_O_Si_bridges": 44, "oxygens_on_one_Si": 8, "O_O_bonds": 0}, "structure_from_the_learned_potentials": {"cell_angstrom": [10.5, 10.5, 29.0], "elements": "Si Si O O Si O O Si O Si Si Si O O O O Si Si O O O O Si O O O O O Si O Si O O O O O Si O Si O Si O O O O O O O O O Si O Si Si Si Si O Si O O O O O Si Si O O O O O O Si O O O O O O Hf O O O O O Hf O O Hf O Hf O O Hf O O O Hf Hf O Hf Hf O O Hf O O O O Hf Hf O Hf Hf Hf O O O O Hf O O O O O O O Hf O Hf Hf O O Hf O O O O Hf Hf Hf O Hf O O O Zr Ga O O O O O O Ga O Zr Zr O O Ga Zr O O O O Ga", "tags": "1001111011100101110100101010010110101001110001111110100011100001001110101122122121122222211111211212222112122221212111122211111121222121212111221111111111111111111111", "positions_angstrom": [[7.359, 4.288, 12.093], [10.06, 7.42, 6.319], [2.42, 7.739, 7.457], [3.718, 8.144, 9.775], [8.805, 8.854, 16.099], [0.49, 3.501, 9.352], [6.172, 5.896, 9.856], [6.4, 3.985, 6.865], [5.678, 10.33, 10.631], [2.55, 1.812, 11.801], [8.648, 1.793, 12.044], [7.18, 6.887, 6.013], [9.618, 8.591, 7.371], [4.786, 1.01, 16.431], [2.889, 2.609, 8.382], [0.637, 9.642, 12.702], [0.524, 3.62, 10.949], [7.526, 5.08, 9.438], [6.654, 5.325, 5.923], [0.09, 5.099, 11.401], [2.307, 5.9, 5.662], [6.117, 7.909, 5.282], [5.048, 5.349, 10.911], [0.992, 3.598, 6.856], [4.17, 4.324, 10.021], [8.722, 7.001, 5.453], [9.844, 7.668, 11.509], [6.251, 1.048, 8.429], [8.091, 9.01, 7.736], [5.779, 4.608, 12.176], [3.432, 8.661, 8.308], [2.06, 0.907, 10.569], [9.813, 10.012, 15.64], [0.709, 1.144, 8.303], [7.687, 3.897, 10.545], [4.889, 4.062, 7.435], [9.379, 6.16, 11.25], [2.571, 5.163, 8.136], [4.986, 8.916, 5.907], [0.706, 9.382, 9.962], [1.539, 0.105, 9.265], [9.507, 7.407, 16.121], [0.806, 8.001, 5.415], [0.138, 6.085, 7.08], [6.625, 2.439, 6.284], [2.111, 0.111, 15.546], [7.895, 1.179, 10.742], [8.208, 5.686, 12.342], [10.047, 2.489, 11.601], [8.778, 6.069, 9.727], [3.497, 7.925, 11.342], [2.778, 10.134, 8.3], [0.636, 8.655, 11.449], [1.266, 2.675, 8.19], [3.678, 4.028, 8.502], [6.469, 0.862, 6.804], [4.298, 6.561, 11.668], [4.981, 0.03, 12.08], [7.778, 2.939, 12.862], [7.447, 4.266, 8.065], [7.717, 10.283, 6.748], [4.834, 8.659, 7.513], [3.55, 8.438, 5.22], [6.928, 0.32, 9.75], [1.484, 5.181, 6.91], [7.299, 7.582, 7.498], [2.058, 3.352, 11.46], [7.813, 9.55, 9.233], [10.407, 2.223, 17.925], [5.354, 0.035, 5.88], [4.057, 9.171, 12.222], [2.321, 7.546, 5.843], [3.219, 3.278, 14.812], [2.44, 1.058, 20.173], [3.618, 4.281, 23.728], [6.063, 7.775, 23.776], [7.814, 2.797, 17.965], [6.383, 6.023, 21.964], [7.5, 0.776, 22.244], [10.275, 7.818, 19.953], [3.662, 6.02, 21.768], [0.17, 9.539, 18.21], [5.5, 4.046, 16.88], [8.917, 9.523, 21.767], [7.5, 4.274, 22.25], [8.871, 7.776, 23.725], [3.617, 0.776, 23.719], [2.252, 7.772, 22.246], [6.058, 0.771, 23.769], [2.682, 5.933, 15.494], [4.96, 4.269, 19.975], [1.733, 1.68, 13.191], [9.155, 9.507, 19.61], [10.133, 4.478, 16.777], [8.865, 0.778, 23.72], [5.542, 9.491, 17.922], [1.468, 7.933, 18.435], [10.165, 6.023, 23.353], [8.14, 9.229, 17.601], [2.252, 4.275, 22.25], [4.916, 9.521, 23.348], [6.382, 2.526, 21.962], [1.137, 9.524, 21.966], [3.996, 2.901, 16.505], [6.674, 6.998, 16.403], [6.062, 4.27, 23.78], [2.649, 9.741, 18.226], [8.91, 2.529, 21.768], [4.914, 6.022, 23.356], [2.248, 0.775, 22.248], [3.661, 2.531, 21.769], [9.423, 5.986, 19.726], [7.503, 7.773, 22.249], [3.73, 2.612, 19.752], [1.132, 6.023, 21.959], [2.667, 7.382, 19.914], [5.267, 6.386, 18.796], [7.656, 7.927, 20.002], [9.038, 2.452, 19.619], [8.869, 4.281, 23.726], [3.664, 9.521, 21.763], [1.131, 2.524, 21.958], [2.572, 2.361, 17.972], [4.71, 8.77, 15.137], [0.587, 6.084, 18.422], [10.266, 4.108, 19.785], [1.251, 0.719, 18.607], [7.69, 0.662, 19.647], [10.164, 9.523, 23.355], [6.55, 7.792, 18.272], [0.813, 7.771, 23.776], [0.808, 0.775, 23.777], [4.914, 2.524, 23.355], [2.476, 4.313, 19.958], [0.812, 4.271, 23.776], [7.765, 4.19, 20.167], [3.621, 7.774, 23.718], [6.517, 0.79, 17.746], [10.162, 2.524, 23.353], [6.393, 4.428, 18.594], [5.346, 2.047, 18.752], [8.953, 2.875, 16.156], [6.388, 9.522, 21.956], [8.911, 6.026, 21.767], [2.387, 7.635, 16.581], [0.547, 0.32, 14.312], [8.779, 5.781, 16.413], [8.022, 4.438, 15.432], [2.756, 4.733, 17.063], [7.546, 1.224, 15.912], [1.937, 7.691, 11.617], [1.31, 5.132, 14.334], [6.042, 0.114, 13.253], [3.805, 5.862, 19.888], [4.09, 1.406, 12.045], [1.088, 4.107, 18.16], [3.628, 9.77, 16.476], [8.022, 5.908, 18.209], [7.627, 8.944, 14.918], [7.464, 0.22, 14.343], [5.888, 7.391, 14.697], [8.902, 0.705, 13.23], [4.426, 6.101, 14.644], [10.239, 0.762, 20.017], [0.046, 2.327, 14.965], [1.484, 3.322, 14.236]]}, "structure_after_r2SCAN": {"cell_angstrom": [10.5, 10.5, 29.0], "elements": "Si Si O O Si O O Si O Si Si Si O O O O Si Si O O O O Si O O O O O Si O Si O O O O O Si O Si O Si O O O O O O O O O Si O Si Si Si Si O Si O O O O O Si Si O O O O O O Si O O O O O O Hf O O O O O Hf O O Hf O Hf O O Hf O O O Hf Hf O Hf Hf O O Hf O O O O Hf Hf O Hf Hf Hf O O O O Hf O O O O O O O Hf O Hf Hf O O Hf O O O O Hf Hf Hf O Hf O O O Zr Ga O O O O O O Ga O Zr Zr O O Ga Zr O O O O Ga", "tags": "1001111011100101110100101010010110101001110001111110100011100001001110101122122121122222211111211212222112122221212111122211111121222121212111221111111111111111111111", "positions_angstrom": [[7.346, 4.174, 12.1], [10.06, 7.42, 6.319], [2.42, 7.739, 7.457], [3.75, 8.084, 9.744], [8.637, 8.423, 16.019], [0.506, 3.46, 9.388], [6.18, 5.862, 9.886], [6.4, 3.985, 6.865], [5.616, 10.322, 10.615], [2.476, 1.681, 11.856], [8.615, 1.655, 12.066], [7.18, 6.887, 6.013], [9.618, 8.591, 7.371], [4.632, 0.572, 16.441], [2.889, 2.609, 8.382], [0.621, 9.494, 12.625], [0.506, 3.516, 10.994], [7.513, 5.02, 9.464], [6.654, 5.325, 5.923], [0.095, 5.002, 11.438], [2.307, 5.9, 5.662], [6.117, 7.909, 5.282], [5.052, 5.317, 10.935], [0.992, 3.598, 6.856], [4.152, 4.321, 10.03], [8.722, 7.001, 5.453], [9.818, 7.568, 11.466], [6.251, 1.048, 8.429], [8.091, 9.01, 7.736], [5.778, 4.57, 12.203], [3.432, 8.661, 8.308], [2.033, 0.825, 10.572], [9.676, 9.555, 15.528], [0.709, 1.144, 8.303], [7.62, 3.807, 10.538], [4.889, 4.062, 7.435], [9.382, 6.046, 11.267], [2.571, 5.163, 8.136], [4.986, 8.916, 5.907], [0.683, 9.314, 9.893], [1.512, 0.072, 9.251], [9.311, 6.965, 16.033], [0.806, 8.001, 5.415], [0.138, 6.085, 7.08], [6.625, 2.439, 6.284], [2.003, -0.268, 15.553], [7.878, 1.112, 10.728], [8.217, 5.555, 12.35], [10.008, 2.384, 11.621], [8.797, 5.953, 9.739], [3.475, 7.869, 11.304], [2.778, 10.134, 8.3], [0.615, 8.538, 11.359], [1.266, 2.675, 8.19], [3.678, 4.028, 8.502], [6.469, 0.862, 6.804], [4.333, 6.551, 11.698], [4.917, -0.032, 12.075], [7.737, 2.81, 12.846], [7.447, 4.266, 8.065], [7.717, 10.283, 6.748], [4.834, 8.659, 7.513], [3.55, 8.438, 5.22], [6.885, 0.285, 9.751], [1.484, 5.181, 6.91], [7.299, 7.582, 7.498], [2.021, 3.227, 11.537], [7.77, 9.516, 9.229], [10.239, 1.773, 17.934], [5.354, 0.035, 5.88], [3.947, 9.146, 12.167], [2.321, 7.546, 5.843], [3.033, 3.016, 14.85], [2.25, 0.563, 20.156], [3.418, 3.773, 23.716], [5.864, 7.267, 23.764], [7.646, 2.338, 17.96], [6.183, 5.515, 21.952], [7.3, 0.267, 22.232], [10.126, 7.361, 19.96], [3.462, 5.512, 21.756], [-0.009, 9.065, 18.184], [5.346, 3.552, 16.864], [8.717, 9.015, 21.755], [7.301, 3.766, 22.238], [8.671, 7.267, 23.713], [3.417, 0.268, 23.707], [2.052, 7.264, 22.234], [5.858, 0.262, 23.757], [2.539, 5.465, 15.535], [4.734, 3.805, 19.924], [1.61, 1.443, 13.198], [8.985, 9.03, 19.594], [9.959, 4.035, 16.797], [8.665, 0.269, 23.708], [5.37, 9.022, 17.888], [1.304, 7.472, 18.428], [9.965, 5.515, 23.341], [7.975, 8.78, 17.527], [2.052, 3.766, 22.238], [4.717, 9.013, 23.335], [6.182, 2.017, 21.95], [0.937, 9.016, 21.954], [3.819, 2.46, 16.498], [6.499, 6.585, 16.342], [5.862, 3.762, 23.767], [2.476, 9.274, 18.206], [8.711, 2.02, 21.756], [4.714, 5.514, 23.343], [2.048, 0.267, 22.236], [3.462, 2.023, 21.757], [9.234, 5.552, 19.716], [7.303, 7.265, 22.237], [3.547, 2.117, 19.742], [0.933, 5.514, 21.947], [2.492, 6.886, 19.898], [5.11, 5.931, 18.784], [7.509, 7.421, 19.96], [8.86, 1.977, 19.618], [8.669, 3.773, 23.713], [3.465, 9.013, 21.751], [0.932, 2.015, 21.946], [2.405, 1.892, 17.961], [4.546, 8.383, 15.047], [0.399, 5.635, 18.41], [10.054, 3.659, 19.778], [1.073, 0.248, 18.591], [7.513, 0.175, 19.612], [9.964, 9.014, 23.343], [6.393, 7.315, 18.222], [0.614, 7.263, 23.763], [0.608, 0.267, 23.765], [4.714, 2.015, 23.342], [2.262, 3.802, 19.976], [0.612, 3.763, 23.764], [7.552, 3.689, 20.154], [3.421, 7.266, 23.706], [6.35, 0.334, 17.722], [9.963, 2.016, 23.34], [6.212, 3.944, 18.589], [5.2, 1.585, 18.778], [8.782, 2.447, 16.182], [6.188, 9.014, 21.944], [8.711, 5.517, 21.755], [2.274, 7.176, 16.598], [0.463, -0.003, 14.332], [8.627, 5.337, 16.391], [7.872, 3.992, 15.412], [2.613, 4.295, 17.136], [7.431, 0.776, 15.912], [1.915, 7.566, 11.491], [1.089, 4.794, 14.384], [5.966, -0.001, 13.25], [3.63, 5.384, 19.873], [4.029, 1.339, 12.097], [0.909, 3.654, 18.192], [3.503, 9.307, 16.482], [7.844, 5.447, 18.172], [7.463, 8.555, 14.821], [7.406, -0.141, 14.296], [5.715, 6.976, 14.634], [8.819, 0.504, 13.201], [4.254, 5.703, 14.647], [10.057, 0.28, 20.003], [-0.081, 1.933, 15.022], [1.282, 3.002, 14.285]]}, "run_times": ["melt and quench of 2 cells with the learned potential PET-MAD, 64 runs (166 atoms): 2,154 to 4,766 s each on 4 vCPUs (AMD EPYC, Intel Xeon).", "r²SCAN relaxation, 128 runs (166 atoms): 99 to 749 s each on 16 vCPUs (AMD EPYC, Intel Xeon).", "HSE06 single point, 4 runs (166 atoms): 464 to 892 s each on 16 vCPUs (AMD EPYC, Intel Xeon)."]}